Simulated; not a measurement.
{"formula": "HoNiSb", "space_group": "F-43m", "property": "Seebeck coefficient against doping and temperature", "of": {"carriers": "holes"}, "method": {"name": "Boltzmann equation at a constant relaxation time, on r²SCAN's bands with spin–orbit coupling", "program": "VASP 6.6.1 and BoltzTraP2 26.3.1", "known_error": "In our tests on 18 doped crystals with gaps under 1 eV in r²SCAN, it missed 76 measured coefficients by 24 μV/K in the median, and nine in ten by under 100."}, "notes": ["The bands are VASP's, with its own PAW files, since our DFT code can't give spin–orbit coupling with the PAW files that we made to hold 4f in the core. So their gap without the coupling can differ from the ground state's.", "BoltzTraP2 interpolated the bands from 197 k-points that symmetry leaves distinct, and misses further points near the edges by about 2 meV.", "In an intermetallic compound of a transition metal, HSE06 can make the gap far too wide.", "The undoped values hang on the gap, and the coefficient above all on the assumption that electrons and holes have the same relaxation time. At 300 K they hold only for a perfect crystal, since a real one's defects can outnumber so few carriers.", "Each mass is that of one parabolic band with as many holes and the same conductivity or Seebeck coefficient. Those are of the holes alone, and count the undoped crystal's own among them.", "While one sign of carrier conducts, the coefficient depends on how the relaxation time changes with energy, and not on its length. The second set of values has scattering in proportion to the density of states, which in doped crystals missed measurements by more, nearly always falling short, and sometimes had the wrong sign.", "The highest power factor is sought among the dopings of 10¹⁷ to 10²¹ per cm³ that give the coefficient the carriers' own sign, and leave the Fermi level within 0.5 eV of the gap.", "Doping only moves the Fermi level in the static crystal's bands, which is crude at 10²¹ per cm³. Phonon drag and polarons are left out, and whether the crystal can be so doped or so heated isn't calculated.", "The remaining notes are on the crystal's structure and ground state.", "Ho is calculated as trivalent, with its 4f electrons held in the core, so their moment and levels are left out. Its PAW file is pslibrary's, regenerated with an added f projector that was set by agreement with VASP.", "The ground state's values with spin–orbit coupling are our DFT code's without it, plus the changes that VASP finds in r²SCAN, since our DFT code can't add it with our PAW files that hold 4f electrons in the core."], "caution": "Some of these results are doubtful; see the notes after them.", "structure": {"cell": {"a": 6.288}, "sites": [["Ho", "4a", 0, 0, 0], ["Ni", "4c", 0.25, 0.25, 0.25], ["Sb", "4b", 0.5, 0.5, 0.5]], "relaxed_in": "r²SCAN", "starting_structure": "a measured one from the Crystallography Open Database"}, "values": {"net_doping_per_cm3": [1e+18, 1e+19, 1e+20, 1e+21], "seebeck_coefficient_microvolt_per_K": {"300 K": [476, 284, 119, 32], "600 K": [129, 326, 194, 64], "900 K": [36, 108, 227, 95]}, "seebeck_coefficient_with_scattering_by_density_of_states_microvolt_per_K": {"300 K": [405, 217, 75, 8], "600 K": [295, 295, 136, 18], "900 K": [175, 201, 173, 33]}, "conductivity_over_relaxation_time_1e18_per_ohm_m_s": {"300 K": [0.07, 0.7, 6.9, 55], "600 K": [0.35, 0.76, 6.6, 53], "900 K": [2.0, 2.2, 6.5, 50]}, "undoped_seebeck_coefficient_microvolt_per_K": {"300 K": 144, "600 K": 61, "900 K": 27}, "undoped_seebeck_coefficient_with_scattering_by_density_of_states_microvolt_per_K": {"300 K": 559, "600 K": 273, "900 K": 172}, "undoped_conductivity_over_relaxation_time_1e18_per_ohm_m_s": {"300 K": 0.0028, "600 K": 0.33, "900 K": 2.0}, "undoped_carriers_of_each_sign_per_cm3": {"300 K": 2.4e+16, "600 K": 2.9e+18, "900 K": 1.9e+19}, "fermi_level_below_the_valence_band_top_eV": {"300 K": [-0.07, -0.01, 0.09, 0.34], "600 K": [-0.14, -0.08, 0.05, 0.32], "900 K": [-0.14, -0.12, 0.01, 0.3]}, "conductivity_mass_in_electron_masses": {"300 K": [0.4, 0.4, 0.41, 0.51], "600 K": [0.42, 0.42, 0.43, 0.53], "900 K": [0.45, 0.45, 0.46, 0.56]}, "seebeck_mass_in_electron_masses": {"300 K": [0.88, 0.89, 0.96, 1.1], "600 K": [0.96, 0.96, 0.99, 1.1], "900 K": [1.0, 1.0, 1.0, 1.1]}, "highest_power_factor_over_relaxation_time_1e10_W_per_m_K2_s": {"300 K": 9.9, "600 K": 28, "900 K": 49}, "doping_at_that_power_factor_per_cm3": {"300 K": 1e+20, "600 K": 3e+20, "900 K": 5e+20}, "seebeck_coefficient_at_that_power_factor_microvolt_per_K": {"300 K": 119, "600 K": 132, "900 K": 136}, "gap_of_these_bands_eV": 0.39}, "ground_state": {"method": "r²SCAN", "program": "our DFT code", "energy_above_hull_meV_per_atom": 0, "magnetic_order_without_4f_moments": "none"}, "notes_on_the_results": {"notes": ["The undoped crystal's own electrons and holes change the coefficient by 10 μV/K or more up to 10¹⁹ per cm³ at 600 K and up to 10²⁰ at 900 K, and the second set's often at heavier doping and lower temperature too. Those values hang on the gap, and on giving electrons and holes the same relaxation time. In our DFT code and without spin–orbit coupling, HSE06 gives these bands a gap of 0.44 eV.", "The bands have a gap of 0.39 eV, against a gap of 0.40 eV without spin–orbit coupling. The 4f electrons of Ho are held in the core. That leaves out their moments, which would scatter the carriers, and their levels, which may lie in the gap and trap them.", "Within 0.3 eV of their top, the valence bands have maxima at Γ (one valley, shared by 2 bands) and at Γ (one valley, 0.07 eV lower).", "The remaining notes are on the crystal's structure and ground state.", "Without spin–orbit coupling, a narrow gap in r²SCAN of a compound of Sb, Te, Hg or Tl can be too wide as well as too narrow."]}, "run_times": {"this_property": ["VASP, r²SCAN single point, 2 runs (3 atoms): 26 s (4×4×4 k-mesh, light settings) and 72 s (7×7×7 k-mesh) on 4 vCPUs (AMD EPYC).", "VASP, r²SCAN single point with band energies (3 atoms, 7×7×7 k-mesh, bands at 99 k-points): 2.1 min on 4 vCPUs (AMD EPYC).", "VASP, r²SCAN+SOC single point with band energies, 4 runs (3 atoms, 7×7×7 k-mesh): from 11 min (bands at 35 k-points) to 22 min (bands at 92 k-points) on 4 vCPUs, summing to 66 min.", "BoltzTraP2, band interpolation and Boltzmann transport (3 atoms, 12 bands, 197 irreducible k-points): 25 s on 4 vCPUs (AMD EPYC).", "BoltzTraP2, band interpolation and search for valleys (3 atoms, 12 bands, 197 irreducible k-points): 32 s on 4 vCPUs (AMD EPYC).", "Together these used 4.7 vCPU-hours."]}}